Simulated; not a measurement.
{"formula": "Al5C3N", "space_group": "P6_3mc", "property": "vacancy", "of": {"defect": "C vacancy", "site": ["C", "2b", "1/3", "2/3", 0.9817], "charge": 0}, "method": {"name": "r²SCAN supercell, relaxed in a fixed cell", "program": "dft", "known_error": "In 25 pure metals the vacancy's energy was 0.3 eV from the measured one on average and up to 1.1 eV off, and five vacancies other than O's in compounds with a gap were 0.2 to 1.1 eV too low; no alloy or metallic compound was checked, and of magnetic compounds only two oxides, whose O vacancies were 0.3 and 0.9 eV too high."}, "notes": ["It is in a supercell of 126 atoms that repeats every 8.7 Å.", "In the compound the chemical potential of C is at most its element's, and wherever it is lower, the vacancy costs less by as much.", "Only the neutral defect was calculated, though in a crystal with a gap a charged one may cost less.", "An element's sites are numbered in the order in which the structure lists them.", "The remaining notes are on the crystal's structure and ground state.", "A real form can lie above another if it is made at high pressure or temperature. DFT can also misrank two forms, as r²SCAN puts rutile above anatase, and hcp Co above bcc.", "The gap in r²SCAN is typically 20 to 30% too narrow, by our tests."], "caution": "The crystal's structure or ground state is in some doubt; see the notes after the results.", "structure": {"cell": {"a": 3.289, "c": 21.682}, "sites": [["Al", "2a", 0, 0, 0], ["Al", "2a", 0, 0, 0.1883], ["Al", "2b", "1/3", "2/3", 0.0846], ["Al", "2b", "1/3", "2/3", 0.3028], ["Al", "2b", "1/3", "2/3", 0.8946], ["C", "2a", 0, 0, 0.0985], ["C", "2a", 0, 0, 0.3455], ["C", "2b", "1/3", "2/3", 0.9817], ["N", "2b", "1/3", "2/3", 0.218]], "relaxed_in": "r²SCAN", "starting_structure": "a measured one from the Crystallography Open Database"}, "values": {"formation_energy_with_its_atom_put_in_its_element_eV": 2.76, "element_as": "graphite (space group P6_3/mmc)", "change_of_net_moment_muB": 0.0}, "ground_state": {"method": "r²SCAN", "program": "dft", "energy_above_hull_meV_per_atom": 55, "magnetic_order": "none"}, "notes_on_the_results": {"notes": ["Of the sites that DFT relaxed, the cheapest is C3. With no atom moved, it would take 3.27 eV in a run without spin, and perhaps far less with spin.", "Relaxing moves the nearest atoms: 5 Al by between 0.14 Å inwards and 0.20 Å outwards.", "The crystal's gap in r²SCAN is 1.15 eV, and the vacancy leaves 2.0 electrons in levels about 0.3 eV under the conduction band. In so small a cell, the vacancy's energy can lie 0.5 eV from a lone one's.", "A learned potential (PET-OMat) gave DFT its first guesses, and found no other low minimum by pushing the atoms around this vacancy. Also relaxed: C1, 0.42 eV higher (its largest move is Al's 0.24 Å and its highest filled level lies about 1.1 eV above the valence band). A further site was relaxed only with that potential, which puts C2 higher, though it can misrank them.", "The remaining notes are on the crystal's structure and ground state.", "Another structure of this formula, one from the Materials Project in space group P6_3/mmc, lies 9 meV per atom below the crystal."]}, "run_times": {"this_property": ["The learned potential PET-OMat, relaxations of a supercell with a vacancy (125 atoms, 3 defect positions): 65 s on 16 vCPUs (Intel Xeon).", "r²SCAN relaxation in a fixed cell, 3 runs (9 k-points): from 41 s (126 atoms, 5 steps) to 63 s (125 atoms, 7 steps) on 16 vCPUs (AMD EPYC), summing to 2.7 min.", "r²SCAN single point, 7 runs (125 atoms): from 27 s (9 k-points) to 67 s (9 k-points, spin-polarised) on 16 vCPUs (AMD EPYC), summing to 5.5 min.", "r²SCAN single point, 2 runs (18 atoms): 16 s (63 k-points) and 19 s (84 k-points) on 4 vCPUs (AMD EPYC).", "Together these used 2.5 vCPU-hours.", "Its runs, timed or not, include those on the perfect crystal, but not any shared ones behind its element's energy."]}}